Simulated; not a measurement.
{"formula": "Sr16V8O31", "space_group": "P1", "property": "orbital make-up of the electronic states", "method": {"name": "r²SCAN+U (U = 1 eV on V), with Löwdin's projections of the states", "program": "our DFT code", "known_error": "In our tests on eleven compounds of Cr to Ni, VASP's U, which acts on other orbitals than our DFT code's, gave the d states 1 to 9 points more of the valence edge, in one made the lowest empty state another band's, and moved the d states' centre up by up to 0.4 eV and the anion's p down by up to 0.6 in the five where those were compared, while another choice of orbitals often changes a share by 10 to 60% of itself."}, "notes": ["Our DFT code projects the states on free atoms' orbitals, made orthogonal by Löwdin's method, and our own script averages over energy, so counts and shares are approximate.", "A shell's centre is the mean energy of the middle 80% of its filled states, over all its element's atoms, and its marks are the means around their 10% and 90% points. Its count includes its share of the bonds, so a formally empty shell has one too.", "What a shell has below the lowest energy that is counted, as in the 2s bands of N, O and F, is left out, so its count can be short.", "Energies are from the valence-band top, and states are counted down to −12 eV. A shell may have gaps between its marks, so its centre is a mean and needn't be a level. Weight in a distant band can pull a mark far out, and the centre too.", "The U lowers the filled states of the shell that it acts on and raises the empty ones, so these figures depend on its size.", "The shares of the highest filled and the lowest empty state are means over any states that are degenerate with them. Those within 0.3 eV can differ, since a flatter band nearby can outweigh that state.", "The rest of the states lies in shells that aren't named, such as most elements' outer s, or in no orbital, as between the atoms. Most metals' empty p shells aren't projected on, so their neighbours' counts and shares take in part of that weight.", "The empty d shell of Sr is projected on for the shares, and not for the counts.", "The d shell of Sr is wide enough to take in part of the neighbours' states, so its weight in the filled states can be too high.", "The remaining notes are on the crystal's structure and ground state.", "In our tests on oxides, the gap in r²SCAN with a U missed measured ones by 0.5 eV on average, and was about as often too wide as too narrow.", "r²SCAN+U can choose the wrong magnetic order, or give one to a crystal that really has none.", "With a U, an order of the d orbitals can distort a crystal far more than it really does."], "caution": "The crystal's structure or ground state is in some doubt; see the notes after the results.", "values": {"filled_shells": {"V 3d": {"electrons_per_atom": 3.0, "centre_eV": -3.77, "lower_mark_eV": -6.1, "upper_mark_eV": -0.3}, "O 2p": {"electrons_per_atom": 5.2, "centre_eV": -3.78, "lower_mark_eV": -5.7, "upper_mark_eV": -2.3}}, "shares_within_0.3_eV_of_the_valence_band_top_percent": {"V 3d": 71, "O 2p": 24, "Sr 4d": 3, "the rest": 2}, "shares_within_0.3_eV_of_the_conduction_band_bottom_percent": {"V 3d": 77, "O 2p": 18, "Sr 4d": 3, "the rest": 2}, "shares_of_the_highest_filled_state_percent": {"V 3d": 74, "O 2p": 22, "Sr 4d": 2, "the rest": 2}, "shares_of_the_lowest_empty_state_percent": {"V 3d": 77, "O 2p": 20, "Sr 4d": 2, "the rest": 2}, "other_spins_edge_below_the_valence_band_top_eV": 0.49, "other_spins_edge_above_the_conduction_band_bottom_eV": 0.13, "top_and_bottom_have_opposite_spins": false}, "structure": {"cell": {"a": 6.853, "b": 10.904, "c": 11.659, "alpha": 62.24, "beta": 77.63, "gamma": 89.97}, "sites": [["Sr", "1a", 0, 0, 0], ["Sr", "1a", 0.0011, 0.4966, 0.9991], ["Sr", "1a", 0.1899, 0.0585, 0.3896], ["Sr", "1a", 0.1935, 0.5638, 0.3854], ["Sr", "1a", 0.2338, 0.3657, 0.7576], ["Sr", "1a", 0.2589, 0.8848, 0.745], ["Sr", "1a", 0.4335, 0.4257, 0.1477], ["Sr", "1a", 0.4354, 0.9287, 0.144], ["Sr", "1a", 0.5043, 0.2464, 0.4979], ["Sr", "1a", 0.5091, 0.7691, 0.4869], ["Sr", "1a", 0.6794, 0.2905, 0.9037], ["Sr", "1a", 0.6925, 0.8132, 0.8878], ["Sr", "1a", 0.7544, 0.1295, 0.2463], ["Sr", "1a", 0.7634, 0.6342, 0.2371], ["Sr", "1a", 0.936, 0.1745, 0.6407], ["Sr", "1a", 0.957, 0.6945, 0.6329], ["V", "1a", 0.2216, 0.2158, 0.0698], ["V", "1a", 0.222, 0.7164, 0.0695], ["V", "1a", 0.4682, 0.0909, 0.821], ["V", "1a", 0.4694, 0.5956, 0.8241], ["V", "1a", 0.7236, 0.4638, 0.5641], ["V", "1a", 0.7237, 0.9696, 0.5675], ["V", "1a", 0.9701, 0.8437, 0.3181], ["V", "1a", 0.9727, 0.3427, 0.3169], ["O", "1a", 0.0893, 0.0218, 0.2009], ["O", "1a", 0.0933, 0.7777, 0.1953], ["O", "1a", 0.103, 0.2779, 0.1879], ["O", "1a", 0.1028, 0.5347, 0.188], ["O", "1a", 0.2098, 0.801, 0.4005], ["O", "1a", 0.2156, 0.3123, 0.397], ["O", "1a", 0.2283, 0.1316, 0.7392], ["O", "1a", 0.2735, 0.6195, 0.7279], ["O", "1a", 0.3338, 0.15, 0.9539], ["O", "1a", 0.3413, 0.8985, 0.9463], ["O", "1a", 0.3518, 0.4038, 0.9371], ["O", "1a", 0.3545, 0.6518, 0.9423], ["O", "1a", 0.46, 0.175, 0.1512], ["O", "1a", 0.4598, 0.6758, 0.1508], ["O", "1a", 0.4827, 0.0111, 0.4878], ["O", "1a", 0.4832, 0.5152, 0.5204], ["O", "1a", 0.5902, 0.2831, 0.6979], ["O", "1a", 0.602, 0.0264, 0.6895], ["O", "1a", 0.6025, 0.7757, 0.6899], ["O", "1a", 0.7068, 0.0483, 0.9], ["O", "1a", 0.7127, 0.5455, 0.8688], ["O", "1a", 0.7298, 0.8805, 0.2409], ["O", "1a", 0.7385, 0.3891, 0.2315], ["O", "1a", 0.8423, 0.4129, 0.4432], ["O", "1a", 0.8454, 0.6615, 0.4461], ["O", "1a", 0.8464, 0.9102, 0.4453], ["O", "1a", 0.85, 0.1584, 0.4422], ["O", "1a", 0.9159, 0.4423, 0.6594], ["O", "1a", 0.9666, 0.9278, 0.649], ["O", "1a", 0.9773, 0.2557, 0.9899], ["O", "1a", 0.9834, 0.7516, 0.9863]], "relaxed_in": "r²SCAN+U (U = 1 eV on V)", "starting_structure": "a calculated one from the Materials Project"}, "ground_state": {"method": "r²SCAN+U", "program": "our DFT code", "energy_above_hull_meV_per_atom": 0, "magnetic_order": "ferrimagnetic", "kind_of_order_is_decided_in_this_method": false}, "notes_on_the_results": {"notes": ["The remaining notes are on the crystal's structure and ground state.", "The crystal's relaxation began in space group P-1 with 55 atoms in the primitive cell, and didn't keep that symmetry.", "The magnetic order is undecided, since the runs disagree on how the lowest states rank.", "Against the structure on which the magnetic orders were first compared, the lowest one's relaxation shifts atoms by up to 0.07 Å.", "The electrons with a U may settle in several states, and this is the lowest that a search found in this cell."]}, "run_times": {"this_property": ["Our DFT code, r²SCAN+U single point with density of states, 2 runs (55 atoms, 45 k-points, 324-point k-mesh for the density of states, spin-polarised): 37 to 44 min each on 16 vCPUs (AMD EPYC).", "Of these, the runs added for the analysis of the shells (methods run: r²SCAN+U) used 12 vCPU-hours.", "Of these, the runs added for the analysis of the band edges (methods run: r²SCAN+U) used 9.9 vCPU-hours.", "A calculation may also rest on runs that weren't added for it."]}}